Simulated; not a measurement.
{"material": "amorphous In₀.₇Hf₀.₃O₁.₆₅ on 4H-SiC", "family": "amorphous insulators on GaN and silicon carbide", "design": {"channel": "4H-SiC", "host": "In", "guest": "Hf", "share": 0.3, "nitrogen": 0}, "what": "one cell of amorphous In₀.₇Hf₀.₃O₁.₆₅", "formula": "Hf12In28O66", "method": "Quenched from the melt with the learned potential PET-MAD, which also gave the vibrations, and relaxed with its cell in r²SCAN (our DFT code). The gap with vibrations is from one snapshot, so its difference from the gap at rest is noisy. A gap is at Γ. It passes over one filled level for every 20 anions, and up to as many empty ones that are spread over fewer than ten atoms. The optical permittivity is from r²SCAN in VASP.", "check_against_measurements": {"summary": "Barriers for holes were compared with 18 photoemission values from three groups, mostly of simple oxides on GaN. A change of insulator within one group's values was 0.63 eV off, against 1.03 eV for predicting no change, but among the metal oxides alone it was hardly better than predicting no change. Barriers for electrons failed the same check (1.6 eV off, no better than no change), and oxynitrides, the interface's own dipole and the other properties are unchecked.", "properties": {"barrier for holes": {"bar": "missed, with an error in a change of 0.63 eV, where 0.5 was allowed and predicting no change gives 1.03", "least_change_taken_as_resolved": "0.65 eV"}}, "failed": {"barrier for electrons": "an error in a change of 1.63 eV, against a bar of 0.50 and 1.60 for predicting no change"}}, "known_limit": "Against 12 measured cases on GaN and SiC, ten of this method's conduction edges were within about 0.8 eV, as often high as low. MgO's was about 3 eV too low, and that of an oxide of Al and Ti 1.5 eV too high. So a change in the barrier for electrons between insulators was no better than predicting none.", "caveats": ["By our own rule, a cell is partly crystallised if its cations' strongest Bragg peak is over half a perfect crystal's. Glassy ones have 0.15 to 0.4 of it, and some lie between.", "The hybrid's gaps of these glasses can miss those of real films by about 2 eV either way. Silica's is 9.9 eV against a measured 8.9 (Afanas'ev and Stesmans, 2000), and MgO's barriers on GaN are 2.3 eV for holes and 0.1 for electrons, against a measured 1.2 and 2.8 (Supardan and colleagues, 2019)."], "quench_ps": 13.8, "partly_crystallised": false, "density_g_cm3": 7.333, "optical_permittivity_zz": 4.116, "gap_ev": {"r2scan": 2.208, "hse06": 3.206, "dielectric_dependent_pbe0": 3.873, "dielectric_dependent_pbe0_with_vibrations": 3.663}, "cations": {"Hf": {"anions_around": 6.167, "median_bond_angstrom": 2.088}, "In": {"anions_around": 5.321, "median_bond_angstrom": 2.144}}, "largest_force_left_ev_angstrom": 0.045, "structure_from_learned_potential": {"lattice_angstrom": [[11.274, 0.0, 0.0], [0.0, 11.274, 0.0], [0.0, 0.0, 11.274]], "sites_fractional": [["In", 0.1747, 0.8462, 0.7023], ["In", 0.3204, 0.2805, 0.1812], ["Hf", 0.8662, 0.9463, 0.0941], ["In", 0.6744, 0.6145, 0.8748], ["O", 0.4886, 0.6848, 0.2336], ["In", 0.7436, 0.1331, 0.8655], ["In", 0.4859, 0.5491, 0.1005], ["In", 0.1057, 0.8093, 0.3449], ["O", 0.5334, 0.6988, 0.9813], ["O", 0.9512, 0.749, 0.4259], ["O", 0.3662, 0.3089, 0.0005], ["In", 0.5482, 0.0503, 0.2589], ["O", 0.0951, 0.0043, 0.0394], ["In", 0.0104, 0.1579, 0.9575], ["O", 0.7928, 0.5413, 0.0057], ["O", 0.953, 0.8017, 0.0082], ["O", 0.9309, 0.504, 0.2353], ["O", 0.6498, 0.254, 0.9686], ["O", 0.178, 0.782, 0.8787], ["In", 0.4612, 0.0076, 0.7515], ["O", 0.0803, 0.0117, 0.7448], ["Hf", 0.4193, 0.2995, 0.6136], ["O", 0.0048, 0.1936, 0.3221], ["O", 0.2052, 0.9132, 0.2181], ["O", 0.3758, 0.4192, 0.7651], ["In", 0.6574, 0.0792, 0.5534], ["In", 0.2243, 0.407, 0.9069], ["In", 0.381, 0.8316, 0.2322], ["O", 0.4328, 0.7164, 0.7318], ["Hf", 0.5721, 0.8796, 0.9767], ["Hf", 0.8825, 0.2544, 0.6527], ["O", 0.8435, 0.0016, 0.4668], ["O", 0.1449, 0.2429, 0.8671], ["O", 0.7862, 0.1026, 0.6832], ["O", 0.1201, 0.4521, 0.0836], ["O", 0.7452, 0.9724, 0.2402], ["Hf", 0.5889, 0.7508, 0.6311], ["O", 0.7817, 0.2995, 0.2467], ["O", 0.3041, 0.9722, 0.6569], ["In", 0.9881, 0.9912, 0.5828], ["Hf", 0.4979, 0.318, 0.8831], ["O", 0.4873, 0.2236, 0.2336], ["O", 0.3478, 0.4638, 0.2102], ["O", 0.689, 0.7791, 0.4731], ["Hf", 0.009, 0.3481, 0.1899], ["Hf", 0.1335, 0.8307, 0.045], ["O", 0.5702, 0.469, 0.9505], ["In", 0.0172, 0.6162, 0.6871], ["O", 0.7657, 0.2852, 0.5267], ["O", 0.2901, 0.7435, 0.0921], ["In", 0.6027, 0.6315, 0.3605], ["O", 0.2246, 0.6653, 0.3309], ["O", 0.4092, 0.8966, 0.8924], ["O", 0.4973, 0.9393, 0.1258], ["O", 0.1386, 0.9426, 0.4755], ["In", 0.6122, 0.3251, 0.337], ["In", 0.1379, 0.2541, 0.4431], ["O", 0.3127, 0.5552, 0.9857], ["O", 0.5758, 0.9289, 0.6283], ["O", 0.9211, 0.1182, 0.1296], ["O", 0.6823, 0.792, 0.8029], ["O", 0.6546, 0.1388, 0.3801], ["O", 0.7221, 0.5209, 0.4504], ["In", 0.3219, 0.0379, 0.4767], ["O", 0.9161, 0.3418, 0.0359], ["In", 0.3571, 0.7181, 0.9029], ["Hf", 0.8112, 0.8475, 0.3664], ["O", 0.6402, 0.5813, 0.6944], ["O", 0.8811, 0.6345, 0.8143], ["O", 0.4792, 0.1374, 0.5548], ["O", 0.9787, 0.8151, 0.6797], ["O", 0.3963, 0.1846, 0.7772], ["In", 0.887, 0.5725, 0.3973], ["O", 0.0837, 0.4863, 0.8099], ["Hf", 0.1021, 0.0693, 0.2156], ["Hf", 0.6789, 0.4299, 0.6053], ["O", 0.0727, 0.6953, 0.1569], ["In", 0.8671, 0.8254, 0.8338], ["O", 0.5344, 0.3794, 0.497], ["In", 0.8915, 0.6504, 0.1194], ["O", 0.5829, 0.3177, 0.7159], ["O", 0.4897, 0.654, 0.5132], ["O", 0.872, 0.0082, 0.9188], ["In", 0.83, 0.1335, 0.3137], ["O", 0.2428, 0.1417, 0.3254], ["O", 0.971, 0.9188, 0.2483], ["In", 0.7271, 0.3788, 0.0859], ["O", 0.3008, 0.4356, 0.5396], ["O", 0.1932, 0.6697, 0.6227], ["O", 0.0242, 0.1887, 0.5753], ["O", 0.8957, 0.2435, 0.8343], ["In", 0.918, 0.447, 0.8787], ["O", 0.5985, 0.0283, 0.8784], ["O", 0.7338, 0.8464, 0.0384], ["Hf", 0.2214, 0.5776, 0.1542], ["O", 0.1429, 0.2239, 0.1304], ["O", 0.0076, 0.5178, 0.5272], ["In", 0.3666, 0.5761, 0.6392], ["O", 0.7814, 0.7, 0.2623], ["O", 0.1321, 0.3993, 0.3312], ["O", 0.4357, 0.9448, 0.3674], ["In", 0.1779, 0.5383, 0.4532], ["O", 0.8332, 0.4208, 0.705], ["O", 0.263, 0.2043, 0.5686], ["In", 0.2122, 0.1373, 0.7366], ["O", 0.6145, 0.4712, 0.2146]]}, "structure_after_r2scan": {"lattice_angstrom": [[11.525, -0.115, 0.007], [-0.115, 11.35, 0.023], [0.007, 0.023, 11.102]], "sites_fractional": [["In", 0.1766, 0.8451, 0.6941], ["In", 0.3152, 0.3005, 0.1758], ["Hf", 0.8684, 0.9397, 0.0903], ["In", 0.6679, 0.6191, 0.8744], ["O", 0.5009, 0.6943, 0.2305], ["In", 0.7446, 0.1273, 0.8756], ["In", 0.4881, 0.5549, 0.1021], ["In", 0.1064, 0.8113, 0.3504], ["O", 0.5345, 0.7026, 0.9786], ["O", 0.9542, 0.7495, 0.4279], ["O", 0.3689, 0.3168, 0.9965], ["In", 0.5016, 0.0615, 0.2923], ["O", 0.1134, 0.0023, 0.0301], ["In", 0.0173, 0.1229, 0.9192], ["O", 0.7891, 0.5493, 0.0006], ["O", 0.9586, 0.8014, 0.0086], ["O", 0.9367, 0.4961, 0.237], ["O", 0.6503, 0.2597, 0.9576], ["O", 0.184, 0.7845, 0.8751], ["In", 0.4645, 0.0002, 0.7751], ["O", 0.08, 0.0265, 0.7542], ["Hf", 0.4156, 0.3066, 0.603], ["O", 0.9934, 0.1993, 0.3083], ["O", 0.2029, 0.9098, 0.2194], ["O", 0.3767, 0.4194, 0.7609], ["In", 0.636, 0.0982, 0.559], ["In", 0.227, 0.4086, 0.8979], ["In", 0.3719, 0.8166, 0.253], ["O", 0.4352, 0.73, 0.7279], ["Hf", 0.5688, 0.8801, 0.0138], ["Hf", 0.8691, 0.2522, 0.6488], ["O", 0.8577, 0.0006, 0.4639], ["O", 0.1527, 0.2396, 0.8752], ["O", 0.7655, 0.1094, 0.6864], ["O", 0.1279, 0.4486, 0.0755], ["O", 0.76, 0.9654, 0.2357], ["Hf", 0.5934, 0.7627, 0.628], ["O", 0.758, 0.2856, 0.2346], ["O", 0.3057, 0.9773, 0.6786], ["In", 0.9886, 0.9929, 0.5909], ["Hf", 0.4996, 0.3216, 0.8787], ["O", 0.4622, 0.2325, 0.2525], ["O", 0.35, 0.479, 0.2104], ["O", 0.6926, 0.7867, 0.4729], ["Hf", 0.0157, 0.3472, 0.1772], ["Hf", 0.1385, 0.8297, 0.0441], ["O", 0.5697, 0.4716, 0.9535], ["In", 0.0324, 0.6124, 0.685], ["O", 0.7515, 0.283, 0.5213], ["O", 0.2922, 0.7445, 0.0936], ["In", 0.6121, 0.6321, 0.3571], ["O", 0.2284, 0.6719, 0.3289], ["O", 0.4133, 0.8975, 0.9189], ["O", 0.4933, 0.9402, 0.1588], ["O", 0.1423, 0.9224, 0.5056], ["In", 0.6094, 0.3224, 0.3351], ["In", 0.1256, 0.25, 0.4423], ["O", 0.3109, 0.56, 0.9781], ["O", 0.5664, 0.9395, 0.6336], ["O", 0.9328, 0.1103, 0.1068], ["O", 0.702, 0.7802, 0.7772], ["O", 0.6485, 0.1247, 0.3759], ["O", 0.7295, 0.5275, 0.4535], ["In", 0.3032, 0.0366, 0.4935], ["O", 0.9073, 0.3549, 0.0371], ["In", 0.3597, 0.7229, 0.9003], ["Hf", 0.8184, 0.8506, 0.3675], ["O", 0.6223, 0.5779, 0.6949], ["O", 0.8999, 0.6277, 0.8098], ["O", 0.4632, 0.1487, 0.5286], ["O", 0.9887, 0.8183, 0.682], ["O", 0.4093, 0.1801, 0.7787], ["In", 0.8931, 0.5735, 0.3974], ["O", 0.0846, 0.4742, 0.8011], ["Hf", 0.1004, 0.0685, 0.207], ["Hf", 0.6755, 0.4358, 0.6039], ["O", 0.0759, 0.6868, 0.151], ["In", 0.8734, 0.8137, 0.8312], ["O", 0.5349, 0.3884, 0.4899], ["In", 0.8972, 0.6443, 0.1177], ["O", 0.5746, 0.3198, 0.7063], ["O", 0.4976, 0.6603, 0.507], ["O", 0.8703, 0.9954, 0.9061], ["In", 0.8225, 0.1316, 0.3089], ["O", 0.2139, 0.1183, 0.3462], ["O", 0.9784, 0.9159, 0.243], ["In", 0.7244, 0.3862, 0.0807], ["O", 0.3122, 0.4434, 0.5328], ["O", 0.2023, 0.666, 0.6209], ["O", 0.0067, 0.1881, 0.5696], ["O", 0.8976, 0.2362, 0.8316], ["In", 0.9191, 0.4447, 0.873], ["O", 0.6042, 0.0175, 0.9029], ["O", 0.7355, 0.8386, 0.0296], ["Hf", 0.2219, 0.5807, 0.1466], ["O", 0.153, 0.226, 0.138], ["O", 0.0164, 0.5168, 0.5222], ["In", 0.38, 0.5823, 0.6351], ["O", 0.7921, 0.6978, 0.2628], ["O", 0.1435, 0.3946, 0.3267], ["O", 0.4102, 0.9341, 0.3906], ["In", 0.1848, 0.5355, 0.4486], ["O", 0.825, 0.4167, 0.7036], ["O", 0.2528, 0.2129, 0.5765], ["In", 0.2279, 0.1385, 0.7492], ["O", 0.6144, 0.4745, 0.2159]]}, "run_times": ["r²SCAN and HSE06 on the channel's crystal in our DFT code (8 atoms): 8 s on 16 vCPUs (Intel Xeon).", "melt, quench and vibrations of the glass with PET-MAD, 6 runs (106 atoms): 1,119 to 2,034 s each on 4 vCPUs (AMD EPYC, Intel Xeon).", "r²SCAN relaxation of the glass in our DFT code, 6 runs (106 atoms): 276 to 663 s each on 16 vCPUs (AMD EPYC, Intel Xeon).", "levels of the glass in our DFT code, once with HSE06 and twice with dielectric-dependent PBE0, 6 runs (106 atoms): 383 to 657 s each on 16 vCPUs (AMD EPYC, Intel Xeon).", "melt and quench of the insulator on the channel with PET-MAD, 10 runs (286 atoms): 1,077 to 3,033 s each on 16 vCPUs (AMD EPYC).", "r²SCAN relaxation of the stack in our DFT code, 10 runs (382 atoms): 238 to 387 s each on 16 vCPUs (AMD EPYC, Intel Xeon)."]}